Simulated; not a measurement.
{"formula": "SrPtAl", "space_group": "Pnma", "property": "orbital make-up of the electronic states", "method": {"name": "r²SCAN, with Löwdin's projections of the states", "program": "our DFT code", "known_error": "In our tests on 61 crystals, our DFT code and VASP agreed within 0.05 eV on a centre and 1 point on a share nine times in ten, but another choice of orbitals often changes a share by 10 to 60% of itself, and typically moves a centre by 0.1 eV, or by 0.3 for an early metal's d and 0.7 for a metal's p."}, "notes": ["Our DFT code projects the states on free atoms' orbitals, made orthogonal by Löwdin's method, and our own script averages over energy, so counts and shares are approximate.", "A shell's centre is the mean energy of the middle 80% of its filled states, over all its element's atoms, and its marks are the means around their 10% and 90% points. Its count includes its share of the bonds, so a formally empty shell has one too.", "Energies are from the Fermi level, and states are counted down to −12 eV, or −17 for Al 3p. A shell may have gaps between its marks, so its centre is a mean and needn't be a level. Weight in a distant band can pull a mark far out, and the centre too.", "Densities of states are of both spins, and are converged to about 5%, except beside narrow peaks and in dips. Those at the Fermi level are averaged over about 0.1 eV, so beside a steep edge they take in its tail.", "The rest of the states lies in shells that aren't named, such as most elements' outer s, or in no orbital, as between the atoms. Most metals' empty p shells aren't projected on, so their neighbours' counts and shares take in part of that weight.", "The empty d shell of Sr is projected on for the shares, and not for the counts.", "The d shell of Sr is wide enough to take in part of the neighbours' states, so its weight at the Fermi level can be too high.", "These states are calculated without spin–orbit coupling, which would split Pt 5d."], "caution": "The crystal's structure or ground state is in some doubt; see the notes after the results.", "values": {"filled_shells": {"Pt 5d": {"electrons_per_atom": 9.3, "centre_eV": -3.46, "lower_mark_eV": -4.5, "upper_mark_eV": -2.5}, "Al 3p": {"electrons_per_atom": 2.3, "centre_eV": -2.88, "lower_mark_eV": -5.8, "upper_mark_eV": -0.3}}, "states_at_the_fermi_level_per_eV_per_atom": 0.48, "mean_states_per_eV_per_atom_in_ranges_from_the_fermi_level": {"−1.5 to 0 eV": 0.38, "−0.3 to 0 eV": 0.57, "0 to 0.3 eV": 0.43, "0 to 1.5 eV": 0.51}, "shares_at_the_fermi_level_percent": {"Al 3p": 40, "Sr 4d": 27, "Pt 5d": 16, "the rest": 17}, "states_at_the_fermi_level_per_eV_per_atom_of_its_element": {"Sr 4d": 0.39, "Pt 5d": 0.23, "Al 3p": 0.58}}, "structure": {"cell": {"a": 7.489, "b": 4.249, "c": 8.577}, "sites": [["Sr", "4c", 0.0284, 0.25, 0.1789], ["Pt", "4c", 0.2951, 0.25, 0.8987], ["Al", "4c", 0.1329, 0.25, 0.5519]], "relaxed_in": "r²SCAN", "starting_structure": "a calculated one from the Alexandria database"}, "ground_state": {"method": "r²SCAN", "program": "our DFT code", "energy_above_hull_meV_per_atom": 56, "magnetic_order": "none"}, "notes_on_the_results": {"notes": ["Within 1.5 eV of the Fermi level the density of states, per eV and atom and averaged over about 0.1 eV, is highest (0.71) at +0.75 eV. It stays above half of that from −0.68 to +1.48 eV. Within 1.5 eV of the Fermi level it is lowest (0.27) at −1.10 eV.", "The remaining notes are on the crystal's structure and ground state.", "The crystal lies 56 meV per atom above another structure of this formula, one from Alexandria in space group P4/nmm."]}, "run_times": {"this_property": ["Our DFT code, r²SCAN single point with density of states, 2 runs (12 atoms, 180 k-points, 1,152-point k-mesh for the density of states): 52 to 61 s each on 16 vCPUs (Intel Xeon).", "Of these, the runs added for the analysis of the shells (methods run: r²SCAN) used 14 vCPU-minutes.", "Of these, the runs added for the analysis of the Fermi level (methods run: r²SCAN) used 16 vCPU-minutes.", "A calculation may also rest on runs that weren't added for it."]}}